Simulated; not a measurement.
{"fragment": "SiH3Cl", "formula": "SiH3Cl", "covered_by": "iPr-dad*, 1 in the cell, or 0.6 a nm²", "abbreviations": {"iPr-dad": "1,4-diisopropyl-1,4-diazabutadiene, C8H16N2"}, "face": "NiSi(111)", "about": "Part of a network of reactions for the thermal atomic layer deposition of NiSi on itself. The slab was cut from the crystal at rev-vdW-DF2's lattice (a = 5.156, b = 3.364, c = 5.600 Å), and is 8.2 Å thick, with its lowest 57% of atoms held and Ni and Si outermost. In rev-vdW-DF2 it had the lowest surface energy, by only 1 to 3%, of 39 endings of 9 low-index faces that aren't polar, each in its smallest cell, at chemical potentials midway between those of the film's equilibria with its two neighbouring solids. In rev-vdW-DF2's tests of this slab with Cl, CO and an adatom, a finer k-mesh than the energies' moved an energy of adsorption by up to 0.01 eV (0.8%), a wider cell (where the site was the same) by 0.009 eV (0.7%), and more held layers by 0.03 eV (2.3%), where the percentages are of those energies' mean size.", "method": "Plane-wave PAW DFT in our DFT code. rev-vdW-DF2 made the structures and vibrations, from starts that learned potentials proposed, and r²SCAN+rVV10, optB88-vdW and RPBE are single points on those structures. optB88-vdW is close kin to rev-vdW-DF2, so their agreement shows little. RPBE has no dispersion, so it binds large fragments too weakly, to the slab and to each other. A star marks what is adsorbed. Energies are electronic, with no zero-point energy unless they say so. PET-MAD ran with D3 dispersion. The slab is Ni56Si64, with its lowest 68 atoms held, in a cell of 1.54 nm² by 27.5 Å, with a dipole correction. Its k-mesh is 2×2 shifted for structures and 3×3 shifted for energies, which are extrapolated from a Gaussian smearing of 0.2 eV. Each energy had a search for lower electronic states. rev-vdW-DF2's also tested for a magnet, and the other methods have spin only where it found one. In a bond or a structure the slab's atoms are marked (s) and the layer's (l), and z is from the slab's highest atom under the layer alone. Atoms count as bonded within 1.22 times the sum of their covalent radii plus 0.1 Å, and hollows of different stacking aren't told apart. Wavenumbers are with the slab held still, so by the reduced mass the stretch of a bond to one of its atoms is too low, by up to about half where that atom is much the lighter. The layer is held still too, so the stretch of a heavy atom's bond to one of its light atoms can be several times too low. The layer's copies are spectators, and whatever the equation names is added to them. Every structure has that same count, which stay whole on the slab but are arranged anew, and its energy is taken against the layer alone, as its own search arranged it, which needn't be the lowest way. What is added can squeeze the spectators into the rest of a small cell, which can cost more than on a wide face at this coverage. Only a metal atom that is added, bare or in a complex, may bond to spectators, and not if one of its ligands is their like. Any other bond to one counts as another species, and so as another step. Whether such a layer would form, or last at a process's temperature, isn't tested here.", "the_layer_alone_in_rev-vdW-DF2": {"copies_by_their_bonds": {"C to 1 Si; N to 1 Si (×2)": 1}}, "known_errors": ["Against 9 binding energies of H, O and small molecules on Ru, Rh and Ir, derived from measurements, the mean absolute error was 0.33 eV (29% of the mean size) in rev-vdW-DF2, 0.49 (43%) in r²SCAN+rVV10, 0.33 (29%) in optB88-vdW and 0.29 (25%) in RPBE. In rev-vdW-DF2, all of them were too strong. RPBE's error is mostly that of NH₃ and two alkanes, which it binds too weakly or not at all. In rev-vdW-DF2, 7 differences between them of over 0.2 eV (0.61 on average) were 25% off, and 100% had the right sign. So rev-vdW-DF2 missed our pass mark (0.2 eV and 25%, with differences under 50% off and 85% right in sign). Trends between faces are barely tested. No measured case had a halogen, a precursor or a large ligand, or was on Mo or a compound.", "That check is of clean faces. Among spectators only two values were checked, water's binding among O on Ru and CO's barrier to burning among O on Rh (with 0.44 of a layer, against the measured 0.5), and the mean absolute error was 0.18 eV (20% of the mean size) in rev-vdW-DF2, 0.33 (37%) in r²SCAN+rVV10, 0.18 (21%) in optB88-vdW and 0.27 (30%) in RPBE. These are too few for a pass.", "A lower arrangement may exist. A fragment that is no step's reactant has seldom had such a start.", "Of 161 random states and tops on covered faces, a search twice as long from another seed found one lower by over 0.1 eV for 29 (18%), by 1.12 eV at most, and only a higher one for 25. It found one for 1 of the 2 that had none.", "In 14 random cases with no spin in the narrower cells, VASP's r²SCAN+rVV10 gave the saddles' heights over their two ends within 0.008 eV of this program's on average (1.0% of their mean size), and 0.04 eV at worst."], "search": "The learned potential PET-MAD relaxed 56 starts, and then 32 changes to the lowest. The starts brought the free molecule down onto the layer or into a hole in it, or took its poses from the clean face, so a lower form may lie behind a barrier. Another learned potential relaxed the lowest again. DFT relaxed 5 of the proposed structures.", "reaction": "SiH3Cl(g) → SiH3Cl*", "its_energy_eV": {"covered": {"rev-vdW-DF2": -0.38, "r²SCAN+rVV10": -0.38, "optB88-vdW": -0.46, "RPBE": 0.1, "range": "0.56 eV, 170% of their mean size (0.08 eV without RPBE)", "signs": "differ, but only by RPBE's"}, "clean": {"rev-vdW-DF2": -0.35, "r²SCAN+rVV10": -0.37, "optB88-vdW": -0.41, "RPBE": 0.18}}, "rise_from_the_clean_face_eV": {"rev-vdW-DF2": -0.03, "r²SCAN+rVV10": -0.02, "optB88-vdW": -0.05, "RPBE": -0.08, "range": "0.06 eV, of values near zero (0.03 eV without RPBE)", "signs": "too near zero to tell"}, "in_rev-vdW-DF2": {"bonded": "it lies clear of the slab", "bonded_on_the_clean_face": "no bond to the slab", "bonds_to_the_slab_Å": "none, and the nearest contact is 2.96 Å", "own_bonds_Å": {"Si1–H2": 1.49, "Si1–H3": 1.49, "Si1–H4": 1.49, "Si1–Cl5": 2.09}, "bader_charge_e": -0.06, "bader_charges_e": {"Si1": 2.66, "H2": -0.65, "H3": -0.66, "H4": -0.65, "Cl5": -0.77}, "work_function_eV": {"the_layer_alone": 3.88, "with_it": 4.18}, "wavenumbers_cm-1": "21 32 52 58 82 141 488 638 660 859 875 904 2151 2174 2195", "to_the_nearest_spectators_Å": ["Cl5–H(l) 3.11"], "structure_Å": "Si1 0.00 0.00 3.18; H2 0.78 -1.26 3.33; H3 0.67 0.96 2.26; H4 -1.40 -0.27 2.77; Cl5 -0.07 0.93 5.06; H(l) -2.68 2.27 4.04"}, "notes": ["Some of the clean face's values are from a cell of another width."], "doubts": ["Some of these results are doubtful; see the notes after them."], "notes_on_the_results": {"doubts": ["In rev-vdW-DF2 2 of 5 starts of SiH3Cl* didn't stay as they were. The lowest of those became SiH2Cl* + H*, 0.31 eV below the given state, which may be short-lived."]}, "run_times": ["a search for a fragment's layers with the learned potential PET-MAD (276 atoms): 7,691 s on 16 vCPUs (AMD EPYC).", "anneals by molecular dynamics, and relaxations with a learned potential, and not DFT (146 atoms): 81 s on one shared H100.", "relaxations with a learned potential, and not DFT, 2 runs (146 to 151 atoms): 2 s each on one shared H100.", "rev-vdW-DF2 relaxation of a slab in our DFT code, 9 runs (146 to 151 atoms): 213 to 1,614 s each on 16 vCPUs (AMD EPYC, Intel Xeon).", "rev-vdW-DF2 single point on a slab in our DFT code, with a search for lower electronic states, 6 runs (146 to 151 atoms): 63 to 1,226 s each on 16 vCPUs (AMD EPYC, Intel Xeon).", "a search for a fragment's poses with the learned potential PET-MAD (125 atoms): 343 s on 16 vCPUs (AMD EPYC).", "a search for a fragment's poses among spectators with the learned potential PET-MAD (151 atoms): 1,150 s on 16 vCPUs (AMD EPYC).", "r²SCAN+rVV10 single point on a slab in our DFT code, with a search for lower electronic states, 4 runs (146 to 151 atoms): 295 to 616 s each on 16 vCPUs (AMD EPYC, Intel Xeon).", "optB88-vdW single point on a slab in our DFT code, with a search for lower electronic states, 4 runs (146 to 151 atoms): 100 to 381 s each on 16 vCPUs (AMD EPYC, Intel Xeon).", "RPBE single point on a slab in our DFT code, with a search for lower electronic states, 4 runs (146 to 151 atoms): 86 to 277 s each on 16 vCPUs (AMD EPYC, Intel Xeon).", "rev-vdW-DF2 force constants of an adsorbate by finite differences in our DFT code (151 atoms): 1,254 s on 16 vCPUs (Intel Xeon).", "rev-vdW-DF2 relaxation with a molecule's height held in our DFT code, with the learned potential PET-MAD choosing the steps, 2 runs (151 atoms): 240 to 484 s each on 16 vCPUs (AMD EPYC, Intel Xeon)."]}